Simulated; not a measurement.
{"formula": "TiV2Fe3", "space_group": "P4/mmm", "property": "magnetocrystalline anisotropy and orbital moments", "method": {"name": "r²SCAN with spin–orbit coupling, in the projected form, by second variation, summed by tetrahedra", "program": "dft", "known_error": "On 20 ferromagnetic metals in our tests, given their measured structures and orders, it had the measured easy direction for 16 and the anisotropy constant within a factor of two for 10, but another order can reverse its sign. r²SCAN has no unique form for spins that can tilt. On 60 random magnets with small cells, in the DFT code but with smearing, older PAW data and coarser k-meshes, the spin–orbit part in its multicollinear form, which we trust less, differed from the projected form's by a median of 21%, and had the other sign for 6. In the projected form, second variation came within 10% of self-consistent runs for 56 of the 58 of those that had both."}, "notes": ["The anisotropy is for 0 K, and includes the dipolar energy. We haven't tested the orbital moments against measurements.", "The remaining notes are on the crystal's structure and ground state.", "r²SCAN puts the magnetic metals Cr, Fe and Co too low in energy beside many of their compounds, so one that has been made can seem unstable, most of all where that element is among its competing phases.", "r²SCAN can give a metal moments that are too large, or that the real one lacks, and can choose the wrong order."], "structure": {"cell": {"a": 2.956, "c": 8.93}, "sites": [["Ti", "1a", 0, 0, 0], ["V", "2g", 0, 0, 0.3347], ["Fe", "1d", 0.5, 0.5, 0.5], ["Fe", "2h", 0.5, 0.5, 0.1765]], "relaxed_in": "r²SCAN", "starting_structure": "a calculated one from the Alexandria database"}, "values": {"anisotropy_constant_MJ_per_m3": -0.059, "anisotropy_energy_meV_per_magnetic_atom": -0.0058, "easy_plane_at_right_angles_to": "c", "direction_is_clear_of_the_k_point_error": true, "field_that_turns_it_out_of_the_plane_T": 0.5, "spin_magnetisation_T": 0.3, "orbital_moments_μB": {"spins along c": {"Ti": -0.023, "V": -0.026, "Fe1": 0.048, "Fe2": 0.04}, "spins along a": {"Ti": -0.023, "V": -0.026, "Fe1": 0.046, "Fe2": 0.042}}}, "ground_state": {"method": "r²SCAN", "program": "dft", "energy_above_hull_meV_per_atom": 38, "magnetic_order": "ferrimagnetic"}, "notes_on_the_results": {"notes": ["In the calculated order, spins are opposed in all of the Fe2–V pairs at 2.52 Å and in all of the Fe1–V pairs at 2.56 Å. An element's sites are numbered as they come in the structure. The real crystal's pattern can be another.", "Spin–orbit coupling is added to the collinear state by second variation. In r²SCAN the spin moments within atomic spheres are Ti −0.83, V −1.43, Fe1 2.47, Fe2 2.22 μB. The magnetic atoms are taken to be those of V, Fe1 and Fe2.", "The spins lie in the plane at right angles to c. Along c they cost 0.0058 meV per magnetic atom more, so K = −0.059 MJ/m³, to within about 0.017 from the k-points and how they are summed.", "In meV per magnetic atom, the energy along a less that along c is made of −0.0048 from spin–orbit coupling in second variation with smearing, −0.0010 from removing the smearing and +0.0000 from the dipolar fields between the atoms (without a sample's shape). Half the change in each element's spin–orbit energy is Ti +0.0025, V −0.0047, Fe −0.0024. That splits what two elements cause together equally between them, and would add up to the first part if second order were exact.", "Orbital moments are means over a site's atoms, projected on orthogonalised (Löwdin) atomic orbitals, in second variation, and positive where parallel to the atom's spin.", "As a magnet it has no easy axis, and so no magnetic hardness.", "The dipolar part is summed over the spin density of the run without spin–orbit coupling. It leaves out each atom's field on itself, taking an atom to be all the points that lie nearest to it.", "In its projected form, r²SCAN sees the spin density only along the direction that is being tested, so a tilt of the spins away from that direction has no exchange field.", "The finest k-mesh has 3,888 points. The directions' energies are summed on it by tetrahedra, which have no smearing but converge more slowly with the k-mesh. The density, the spin and orbital moments and the elements' shares have a Gaussian smearing of 0.1 eV. The PAW data and the cutoff, of 561 eV, are the defaults of the DFT code."]}, "run_times": {"this_property": ["r²SCAN single point (6 atoms, 486 k-points, spin-polarised): 15 s on 4 vCPUs (Intel Xeon).", "NumPy and SciPy, dipolar sum over the spin density: 3 s on 4 vCPUs (Intel Xeon).", "r²SCAN single point with force-theorem magnetic anisotropy, continued from the converged state (6 atoms, 486 k-points, 3,888-point k-mesh for the non-self-consistent bands, spin-polarised): 1.9 min on 4 vCPUs (Intel Xeon).", "Together these used 8.8 vCPU-minutes."]}}